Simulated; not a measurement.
{"formula": "Rh7Te", "space_group": "Fm-3m", "property": "electric field gradients and quadrupole couplings", "method": {"name": "r²SCAN", "program": "dft", "known_error": "In our tests on 74 crystals, 83 quadrupole couplings of various elements lay typically 10% from the measured ones, and within 25% four times in five, though small ones can be far off."}, "notes": ["The gradients are for atoms at rest. Vzz is the tensor's principal value of largest size. A site's number counts its element's sites in the structure's order.", "Spin–orbit coupling is left out, which can move the gradients at and beside Te. In our tests it moved some heavy elements' by next to nothing, and Bi's in Bi₂Se₃ by over half."], "structure": {"cell": {"a": 7.734}, "sites": [["Rh", "4a", 0, 0, 0], ["Rh", "24d", 0, 0.25, 0.25], ["Te", "4b", 0.5, 0.5, 0.5]], "relaxed_in": "r²SCAN", "starting_structure": "a calculated one from the Alexandria database"}, "values": {"sites": {"Rh1": {"Vzz_1e21_V_per_m2": 0.0}, "Rh2": {"Vzz_1e21_V_per_m2": 3.71, "asymmetry": 0.3, "Vzz_axis": "along ⟨110⟩ (towards a neighbouring Te)"}, "Te": {"Vzz_1e21_V_per_m2": 0.0}}}, "ground_state": {"method": "r²SCAN", "program": "dft", "energy_above_hull_meV_per_atom": 87, "magnetic_order": "none"}, "notes_on_the_results": {"notes": ["By Löwdin's projections, Rh2's d orbitals hold 8.28 electrons, and dxy + dx²−y² − (dxz + dyz)/2 − dz² is −0.07, with z along the axis of Vzz. These counts move charge from anions to cations, so they compare only between sites with like neighbours, and to about 0.03 electron. A positive imbalance makes Vzz more positive, but uneven p orbitals, which aren't counted, often outweigh it."]}, "run_times": {"this_property": ["r²SCAN single point with electric field gradients, 2 runs (8 atoms): 11 s (12×12×12 k-mesh) and 28 s (15×15×15 k-mesh) on 4 vCPUs.", "r²SCAN single point (8 atoms, 9×9×9 k-mesh): 8 s on 4 vCPUs (AMD EPYC).", "Together these used 3.1 vCPU-minutes."]}}